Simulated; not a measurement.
{"formula": "K2Tl2MnO6", "space_group": "C2/m", "property": "orbital make-up of the electronic states", "method": {"name": "r²SCAN, with Löwdin's projections of the states", "program": "our DFT code", "known_error": "In our tests on 61 crystals, our DFT code and VASP agreed within 0.05 eV on a centre and 1 point on a share nine times in ten, but another choice of orbitals often changes a share by 10 to 60% of itself, and typically moves a centre by 0.1 eV, or by 0.3 for an early metal's d and 0.7 for a metal's p."}, "notes": ["Our DFT code projects the states on free atoms' orbitals, made orthogonal by Löwdin's method, and our own script averages over energy, so counts and shares are approximate.", "A shell's centre is the mean energy of the middle 80% of its filled states, over all its element's atoms, and its marks are the means around their 10% and 90% points. Its count includes its share of the bonds, so a formally empty shell has one too.", "What a shell has below the lowest energy that is counted, as in the 2s bands of N, O and F, is left out, so its count can be short.", "Energies are from the valence-band top, and states are counted down to −12 eV, or −17 for K 3p and Tl 6s. A shell may have gaps between its marks, so its centre is a mean and needn't be a level. Weight in a distant band can pull a mark far out, and the centre too.", "The shares of the highest filled and the lowest empty state are means over any states that are degenerate with them. Those within 0.3 eV can differ, since a flatter band nearby can outweigh that state.", "The rest of the states lies in shells that aren't named, such as most elements' outer s, or in no orbital, as between the atoms. Most metals' empty p shells aren't projected on, so their neighbours' counts and shares take in part of that weight.", "These states are calculated without spin–orbit coupling, which would split Tl 6p.", "The remaining notes are on the crystal's structure and ground state.", "r²SCAN can choose the wrong magnetic order, or give one to a crystal that really has none."], "caution": "The crystal's structure or ground state is in some doubt; see the notes after the results.", "values": {"filled_shells": {"K 3p": {"electrons_per_atom": 5.9, "centre_eV": -12.42, "lower_mark_eV": -12.8, "upper_mark_eV": -12.2}, "Tl 6s": {"electrons_per_atom": 0.8, "centre_eV": -5.17, "lower_mark_eV": -5.7, "upper_mark_eV": -2.7}, "Tl 6p": {"electrons_per_atom": 0.7, "centre_eV": -2.89, "lower_mark_eV": -4.9, "upper_mark_eV": -1.0}, "Mn 3d": {"electrons_per_atom": 4.8, "centre_eV": -2.91, "lower_mark_eV": -4.6, "upper_mark_eV": -0.8}, "O 2p": {"electrons_per_atom": 5.0, "centre_eV": -2.02, "lower_mark_eV": -4.5, "upper_mark_eV": -0.3}}, "shares_within_0.3_eV_of_the_valence_band_top_percent": {"O 2p": 90, "Mn 3d": 4, "Tl 6p": 1, "the rest": 6}, "shares_within_0.3_eV_of_the_conduction_band_bottom_percent": {"O 2p": 28, "Mn 3d": 25, "Tl 6s": 23, "Tl 6p": 1, "the rest": 23}, "shares_of_the_highest_filled_state_percent": {"O 2p": 88, "Mn 3d": 7, "the rest": 5}, "shares_of_the_lowest_empty_state_percent": {"O 2p": 26, "Tl 6s": 21, "Mn 3d": 20, "the rest": 32}}, "structure": {"cell": {"a": 5.68, "b": 9.631, "c": 6.481, "beta": 107.31}, "sites": [["K", "4g", 0, 0.1702, 0], ["Tl", "4h", 0, 0.335, 0.5], ["Mn", "2c", 0, 0, 0.5], ["O", "4i", 0.2231, 0, 0.326], ["O", "8j", 0.2009, 0.1444, 0.6759]], "relaxed_in": "r²SCAN", "starting_structure": "a calculated one from the Alexandria database"}, "ground_state": {"method": "r²SCAN", "program": "our DFT code", "energy_above_hull_meV_per_atom": 54, "magnetic_order": "antiferromagnetic"}, "notes_on_the_results": {"notes": ["The highest energy at which K 3p holds most of the states is −12.12 eV, and the next band begins 1.75 eV above that.", "The remaining notes are on the crystal's structure and ground state.", "A non-collinear magnetic order, of which none was calculated, is likely to be lower.", "Without a U, the gap in r²SCAN of a compound with moments on an open d shell can be several times too narrow."]}, "run_times": {"this_property": ["Our DFT code, r²SCAN single point with density of states (22 atoms, 60 k-points, 540-point k-mesh for the density of states, spin-polarised): 2.8 min on 16 vCPUs (Intel Xeon)."]}}